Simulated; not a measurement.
{"material": "amorphous SrTiO₃", "defect": "Si in place of Ti", "method": "These results are calculated by density functional theory, in the hybrid HSE06 unless a key names another functional. The film is modelled by 6 periodic cells, with no surface, which were chosen from 8 for a low energy and a wide gap. First the learned potential PET-MAD-S 1.6 quenched them from the melt at about 60 K/ps, with springs to keep hot anions from pairing. r²SCAN then aged each by keeping whichever of over 100 local disturbances lowered it, and r²SCAN+rVV10 relaxed it to zero stress. Plain r²SCAN then relaxed its atoms once more. Each site is a random Ti atom of a cell. The film only relaxes about the defect, and isn't melted or annealed with it, so an impurity that was there during growth may be bonded otherwise. Our plane-wave PAW DFT code relaxed each charge at fixed volume and spin, first in r²SCAN (500 eV) from distorted starts and from the neighbouring charges' structures, and then in HSE06 (450 eV) from the best of those, at Γ. Spin–orbit coupling and zero-point motion are left out. Charged cells have Kumagai and Oba's correction, and vertical levels that of Gake et al., both in our own code, with the film's dielectric constants from perturbation theory in r²SCAN, at Γ in one to three of its cells.", "known_error": "In our tests, mostly on vacancies, H and main-group guests in oxides and nitrides, a site's thermodynamic level in HSE06 moved by 0.05 eV in VASP at the same structures (root mean square), by 0.2 in a cell four times as large, and by 0.2 with 60% more starts, which moved a mean of six sites by 0.1. Most hardly moved, and a few by 1 eV or more. Those starts moved HSE06's vertical levels by 0.4 eV, and formation energies in both HSE06 and r²SCAN by 0.2, apart from two sites in Si₃N₄. Where we compared them, HSE06's gaps of such cells lay from about 1.5 eV under measured ones (SiO₂ and AlN) to about 1 over (Nb₂O₅), so whether a level near an edge is in a real film's gap isn't settled.", "check_against_measurements": "In HSE06, eleven vertical levels in amorphous oxides were 0.9 eV from measured absorption, photoemission and detrapping energies (root mean square), which misses our bar of 0.6, though an absorption also has the attraction that these leave out. The error in a change was 1.2 eV, against 2.1 for predicting none. HSE06's thermodynamic levels in two silicate glasses failed against redox potentials in melts: under 80% of pairs were in order, and changes were worse than predicting none. A melt compensates each charge and these cells don't, and the errors follow the defect's charge, by about 1 eV for each unit.", "definitions": "A level is the Fermi level at which two relaxed charges are equal in energy, whatever barrier lies between them. A vertical level keeps the atoms of its first charge, and has no attraction between electron and hole. Each method's edges are its own highest filled and lowest empty levels of the same cell with nothing added. They can be tail states, and they and the film's own traps can lie on the miscoordinated atoms that a fast quench leaves. U is the level at which a charge gains an electron less that at which it loses one. It is given only at sites where every carrier is on or beside the defect, and the spin on the Si changes in both steps with no bond between anions made or broken, so its mean needn't be the difference of the mean levels. A carrier counts as spread if under about half of it lies in a sphere of 15 atoms' volume. So small a cell can't hold a shallow, hydrogen-like state. A state with no unpaired electron is spin-restricted. Each method has its own state of each charge, which is the lowest that it found, except that one with a spread carrier has to be 0.7 eV lower to count, and one with a carrier trapped elsewhere 0.5 eV. Charges that weren't tried can be lower, as the film itself can trap further carriers. A bond is any contact within 0.45 Å of the covalent radii's sum that no third atom bridges at over 80°. Formation energies have the Fermi level at the method's own valence edge, and exchange atoms with Si and ω-Ti. They leave out what the glass itself gained, where undoing the defect shows a gain. If the Si held all the change, its formal valence would be the charge plus 4. An atom's spin or share is that in its Voronoi cell.", "charges_tried": ["+1", "0", "−1", "−2"], "site": "1 of 6", "place_angstrom": [1.63, 6.36, 3.08], "bonds_of_the_Ti_that_was_there_in_r2scan": "O at 1.80, O at 1.82, O at 1.82, O at 1.82 Å", "the_host_cells_atoms_by_number_of_bonds_in_r2scan": {"O": {"2": 1, "3": 10, "4": 48, "5": 4}, "Sr": {"5": 1, "6": 8, "7": 9, "8": 2, "9": 1}, "Ti": {"4": 3, "5": 17, "6": 1}}, "structure_before_relaxing_made_from_the_r2scan_host": {"lattice_angstrom": [[11.994, 0.197, -0.07], [0.201, 11.336, -0.005], [-0.07, -0.004, 11.372]], "positions_angstrom": {"O1": [6.09, 8.3, 1.31], "O2": [8.15, 10.13, 2.03], "O3": [11.66, 6.28, 7.57], "O4": [7.98, 3.08, 9.49], "O5": [3.28, 1.08, 1.84], "O6": [11.63, 4.36, 5.38], "O7": [2.01, 10.99, 9.02], "O8": [2.81, 3.85, 11.35], "O9": [4.29, 8.59, 3.77], "O10": [4.57, 6.21, 6.35], "O11": [7.09, 2.88, 3.78], "O12": [4.93, 10.62, 11.41], "O13": [2.31, 11.49, 6.18], "O14": [8.12, 6.04, 11.34], "O15": [1.12, 10.56, 0.79], "O16": [10.09, 4.33, 10.76], "O17": [11.24, 0.11, 7.97], "O18": [6.34, 3.1, 7.26], "O19": [0.9, 2.16, 8.48], "O20": [9.25, 8.57, 6.23], "O21": [9.56, 2.93, 4.23], "O22": [7.79, 4.93, 5.82], "O23": [4.37, 6.12, -0.12], "O24": [10.22, 0.07, 12.96], "O25": [8.97, 10.88, 7.54], "O26": [0.01, 1.77, 0.14], "O27": [7.5, 10.69, 4.61], "O28": [1.39, 10.62, 3.68], "O29": [10.06, -0.73, 5.0], "O30": [4.81, 1.34, 4.69], "O31": [5.45, 10.7, 2.8], "O32": [4.74, 3.23, 2.61], "O33": [8.25, 8.43, 8.92], "O34": [5.12, 7.76, 8.53], "O35": [9.58, 11.14, 10.25], "O36": [4.48, 2.45, 9.77], "O37": [12.39, 13.31, 2.86], "O38": [6.13, 3.93, 0.17], "O39": [0.68, 5.22, 2.01], "O40": [6.35, 1.45, 1.65], "O41": [8.4, 3.33, 1.28], "O42": [7.12, 8.16, 4.42], "O43": [5.22, 9.85, 6.03], "O44": [9.83, 8.31, 3.54], "O45": [2.27, 2.15, 4.55], "O46": [6.62, 10.97, 8.75], "O47": [-0.22, 1.33, 5.84], "O48": [4.57, 4.8, 8.81], "O49": [4.4, 1.14, 7.47], "O50": [8.0, 5.59, 8.46], "O51": [9.63, 3.23, 7.26], "O52": [2.21, 7.55, 1.83], "O53": [7.51, 9.99, 11.02], "O54": [2.61, 8.08, 7.53], "O55": [3.04, 5.38, 3.61], "O56": [10.24, 8.73, 0.45], "O57": [9.45, 5.47, 3.42], "O58": [0.33, 7.6, 9.86], "O59": [11.9, 8.99, 7.14], "O60": [0.78, 7.37, 4.32], "O61": [3.47, 3.27, 6.62], "O62": [6.75, 5.18, 2.92], "O63": [2.16, 5.92, 8.65], "Sr64": [9.96, 6.74, 9.65], "Sr65": [6.41, 1.33, 10.59], "Sr66": [4.73, 6.64, 2.34], "Sr67": [5.03, 4.28, 4.93], "Sr68": [2.3, 3.32, 2.38], "Sr69": [2.48, 8.97, 5.35], "Sr70": [6.99, 7.32, 6.85], "Sr71": [1.75, 6.1, 11.19], "Sr72": [6.67, 0.59, 6.54], "Sr73": [11.78, 9.18, 2.56], "Sr74": [-0.04, 9.91, 10.06], "Sr75": [8.47, 0.95, 3.17], "Sr76": [4.3, 10.08, 8.4], "Sr77": [3.23, 9.9, 1.84], "Sr78": [10.38, 2.11, 9.43], "Sr79": [2.38, 1.46, 10.65], "Sr80": [1.27, 4.2, 7.23], "Sr81": [10.74, 3.95, 1.96], "Sr82": [6.41, 7.42, 10.43], "Sr83": [8.27, 7.2, 2.15], "Sr84": [10.73, 6.7, 5.3], "Ti85": [4.41, 4.39, 10.7], "Ti86": [0.86, 7.32, 8.16], "Ti87": [8.32, 4.26, 11.03], "Ti88": [5.77, 9.5, 4.38], "Ti89": [11.96, 0.8, 1.38], "Ti90": [0.91, 0.54, 7.72], "Ti91": [4.81, 1.26, 2.72], "Ti92": [3.47, 1.47, 5.9], "Ti93": [6.34, 10.05, 1.13], "Ti94": [9.3, 10.22, 0.55], "Ti95": [7.97, 4.0, 7.76], "Ti96": [8.2, 10.2, 9.12], "Ti97": [0.95, 0.9, 4.45], "Ti98": [10.62, 2.98, 5.68], "Ti99": [3.86, 6.63, 7.9], "Ti100": [8.18, 4.41, 4.14], "Ti101": [8.75, 9.27, 4.61], "Ti102": [10.47, 10.13, 6.71], "Ti103": [6.5, 3.46, 2.02], "Ti104": [4.69, 3.03, 8.06], "Si105": [1.63, 6.36, 3.08]}}, "gap_in_hse06_ev": 4.8, "gap_in_r2scan_ev": 3.48, "levels": [{"charges": "+1/0", "above_valence_edge_in_hse06_ev": 0.95, "below_conduction_edge_in_hse06_ev": 3.85, "above_valence_edge_in_r2scan_ev": 0.26, "notes_on_hse06": ["Here a carrier lies mainly on the film's atoms beyond the defect's first neighbours at charge +1, in a trap that the film has anyway or that the defect made."]}, {"charges": "0/−1", "above_valence_edge_in_hse06_ev": 4.06, "below_conduction_edge_in_hse06_ev": 0.73, "above_valence_edge_in_r2scan_ev": 3.43, "notes_on_hse06": ["Here a carrier lies mainly on the film's atoms beyond the defect's first neighbours at charge −1, in a trap that the film has anyway or that the defect made."]}, {"charges": "−1/−2", "above_valence_edge_in_hse06_ev": 4.23, "below_conduction_edge_in_hse06_ev": 0.56, "above_valence_edge_in_r2scan_ev": 3.66, "notes_on_hse06": ["Here a carrier lies mainly on the film's atoms beyond the defect's first neighbours at charge −1 and −2, in a trap that the film has anyway or that the defect made."]}], "states_in_hse06": [{"charge": "+1", "unpaired_electrons": 1, "carriers": "some trapped elsewhere in the film", "lowest_of_the_charges_tried_at_fermi_levels": "below 0.95 eV", "formation_energy_in_r2scan_ev": 0.02, "correction_included_in_hse06_ev": 0.03, "bonds_of_the_added_Si": "O at 1.63, O at 1.63, O at 1.65, O at 1.66 Å", "atoms_with_most_spin": [{"atom": "O59", "spin": 0.77, "from_the_added_atom_angstrom": 5.3, "bonds": "Ti at 2.02, Ti at 2.12, Sr at 2.99 Å"}, {"atom": "O3", "spin": 0.14, "from_the_added_atom_angstrom": 4.9, "bonds": "Ti at 1.78, Sr at 2.47, Sr at 2.59, Sr at 2.88 Å"}, {"atom": "O17", "spin": 0.12, "from_the_added_atom_angstrom": 7.0, "bonds": "Ti at 1.82, Ti at 1.98, Sr at 2.49, Sr at 2.94 Å"}], "other_minima": [{"uncorrected_energy_over_this_in_hse06_ev": 0.89, "unpaired_electrons": 1, "carriers": "on or beside the defect"}], "unpaired_electrons_tried_in_either_method": [1], "starts": {"HSE06": 3, "r²SCAN": 9}, "largest_force_ev_per_angstrom": 0.037, "relaxed_positions_of_atoms_that_moved_over_0.15_angstrom": {"O1": [6.18, 8.26, 1.16], "O3": [11.71, 6.39, 7.45], "O17": [11.37, -0.16, 7.85], "O39": [0.71, 5.31, 2.21], "O53": [7.55, 10.35, 11.07], "O59": [11.74, 8.89, 7.29], "O60": [0.93, 7.19, 4.22], "Sr69": [2.64, 8.82, 5.31], "Sr73": [11.9, 9.06, 2.49], "Sr82": [6.37, 7.17, 10.37], "Ti86": [0.97, 7.22, 8.27], "Ti102": [10.3, 10.17, 6.7]}}, {"charge": "0", "unpaired_electrons": 0, "lowest_of_the_charges_tried_at_fermi_levels": "above 0.95 eV and below 4.06 eV", "formation_energy_in_r2scan_ev": 0.28, "bonds_of_the_added_Si": "O at 1.63, O at 1.63, O at 1.65, O at 1.66 Å", "unpaired_electrons_tried_in_either_method": [0], "starts": {"HSE06": 2, "r²SCAN": 8}, "largest_force_ev_per_angstrom": 0.039, "relaxed_positions_of_atoms_that_moved_over_0.15_angstrom": {"O55": [2.91, 5.49, 3.52], "O60": [0.87, 7.2, 4.13]}}, {"charge": "−1", "unpaired_electrons": 1, "carriers": "some trapped elsewhere in the film", "lowest_of_the_charges_tried_at_fermi_levels": "above 4.06 eV and below 4.23 eV", "formation_energy_in_r2scan_ev": 3.71, "correction_included_in_hse06_ev": 0.17, "bonds_of_the_added_Si": "O at 1.63, O at 1.63, O at 1.65, O at 1.66 Å", "atoms_with_most_spin": [{"atom": "Ti95", "spin": 0.89, "from_the_added_atom_angstrom": 7.8, "bonds": "O at 1.79, O at 2.01, O at 2.02, O at 2.17, O at 2.19 Å"}], "unpaired_electrons_tried_in_either_method": [1], "starts": {"HSE06": 4, "r²SCAN": 13}, "largest_force_ev_per_angstrom": 0.015, "relaxed_positions_of_atoms_that_moved_over_0.15_angstrom": {"O1": [6.25, 8.2, 1.03], "O4": [8.22, 3.21, 9.74], "O9": [4.43, 8.59, 3.67], "O10": [4.27, 6.34, 6.34], "O12": [4.81, 10.41, 11.35], "O14": [8.34, 6.01, 11.38], "O15": [1.04, 10.41, 0.91], "O16": [10.42, 4.26, 11.12], "O18": [6.4, 2.95, 7.53], "O19": [0.99, 2.19, 8.35], "O22": [7.58, 4.97, 5.8], "O23": [4.16, 6.1, -0.19], "O26": [0.08, 1.5, -0.04], "O28": [1.46, 10.5, 3.78], "O30": [4.78, 1.13, 4.67], "O31": [5.53, 10.69, 2.67], "O33": [8.08, 8.56, 9.14], "O35": [9.73, 11.02, 10.23], "O37": [12.47, 13.2, 2.78], "O38": [5.92, 4.06, 0.28], "O39": [0.73, 5.3, 2.25], "O41": [8.36, 3.36, 1.44], "O43": [5.32, 9.72, 6.02], "O46": [6.62, 11.13, 8.79], "O50": [7.97, 5.8, 8.45], "O53": [7.53, 10.57, 11.12], "O54": [2.5, 8.09, 7.65], "O55": [3.02, 5.5, 3.52], "O59": [11.73, 8.94, 7.41], "O60": [0.96, 7.17, 4.27], "O61": [3.6, 3.28, 6.52], "Sr64": [9.86, 6.93, 9.65], "Sr65": [6.52, 1.58, 10.57], "Sr66": [4.7, 6.71, 2.16], "Sr67": [4.94, 4.52, 4.9], "Sr69": [2.75, 8.76, 5.37], "Sr71": [1.58, 6.01, 11.27], "Sr73": [11.9, 9.05, 2.55], "Sr76": [4.39, 10.09, 8.61], "Sr80": [1.33, 4.22, 7.09], "Sr81": [10.81, 4.01, 2.34], "Sr82": [6.38, 6.88, 10.3], "Ti87": [8.66, 4.24, 11.22], "Ti93": [6.3, 9.98, 1.0], "Ti95": [8.0, 4.14, 7.79], "Ti96": [8.17, 10.31, 9.23]}}, {"charge": "−2", "unpaired_electrons": 2, "carriers": "some trapped elsewhere in the film", "lowest_of_the_charges_tried_at_fermi_levels": "above 4.23 eV", "formation_energy_in_r2scan_ev": 7.37, "correction_included_in_hse06_ev": 0.52, "bonds_of_the_added_Si": "O at 1.63, O at 1.63, O at 1.64, O at 1.66 Å", "atoms_with_most_spin": [{"atom": "Ti95", "spin": 0.89, "from_the_added_atom_angstrom": 7.8, "bonds": "O at 1.79, O at 2.00, O at 2.01, O at 2.19, O at 2.19 Å"}, {"atom": "Ti97", "spin": 0.82, "from_the_added_atom_angstrom": 5.8, "bonds": "O at 1.84, O at 1.95, O at 1.97, O at 2.09, O at 2.16 Å"}], "other_minima": [{"uncorrected_energy_over_this_in_hse06_ev": 0.11, "unpaired_electrons": 2}, {"uncorrected_energy_over_this_in_hse06_ev": 0.79, "unpaired_electrons": 0}], "unpaired_electrons_tried_in_either_method": [0, 2], "starts": {"HSE06": 4, "r²SCAN": 21}, "largest_force_ev_per_angstrom": 0.028, "relaxed_positions_of_atoms_that_moved_over_0.15_angstrom": {"O1": [6.25, 8.19, 1.0], "O2": [8.16, 9.97, 2.0], "O4": [8.24, 3.21, 9.75], "O9": [4.45, 8.59, 3.66], "O10": [4.39, 6.34, 6.35], "O12": [4.81, 10.4, 11.34], "O14": [8.35, 6.01, 11.37], "O15": [1.04, 10.4, 0.89], "O16": [10.44, 4.27, 11.13], "O18": [6.44, 2.94, 7.53], "O19": [1.02, 2.2, 8.39], "O22": [7.61, 4.95, 5.79], "O23": [4.15, 6.09, -0.18], "O26": [0.05, 1.47, -0.12], "O28": [1.52, 10.4, 3.74], "O30": [4.76, 1.12, 4.63], "O31": [5.55, 10.68, 2.65], "O33": [8.05, 8.55, 9.14], "O35": [9.73, 10.98, 10.21], "O37": [12.5, 13.22, 2.68], "O38": [5.94, 4.07, 0.27], "O39": [0.74, 5.3, 2.25], "O41": [8.38, 3.36, 1.44], "O43": [5.35, 9.72, 6.0], "O45": [2.25, 2.28, 4.65], "O46": [6.61, 11.13, 8.78], "O50": [7.98, 5.82, 8.43], "O53": [7.53, 10.58, 11.11], "O55": [3.03, 5.51, 3.52], "O59": [11.72, 8.92, 7.41], "O60": [0.97, 7.15, 4.26], "O61": [3.64, 3.34, 6.55], "Sr64": [9.86, 6.95, 9.64], "Sr65": [6.52, 1.59, 10.56], "Sr66": [4.71, 6.71, 2.15], "Sr67": [4.95, 4.51, 4.88], "Sr69": [2.73, 8.79, 5.33], "Sr71": [1.58, 5.98, 11.27], "Sr73": [11.92, 9.06, 2.55], "Sr76": [4.37, 10.12, 8.56], "Sr80": [1.33, 4.17, 7.01], "Sr81": [10.83, 3.99, 2.36], "Sr82": [6.38, 6.84, 10.28], "Ti87": [8.69, 4.24, 11.23], "Ti93": [6.3, 9.97, 0.98], "Ti95": [8.02, 4.15, 7.78], "Ti96": [8.15, 10.31, 9.21], "Ti97": [1.07, 0.75, 4.46]}}]}